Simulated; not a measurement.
{"formula": "Mo2RuAl", "space_group": "Immm", "property": "optical response and colour of a metal", "method": {"name": "r²SCAN", "program": "dft", "known_error": "In our tests on 21 metals, its reflectance near 633 nm missed the measured one by 4 percentage points in the median, but by 19 to 28 in copper, TiN and AuAl₂, and in an earlier test by 38 in VN."}, "notes": ["The spectrum is that of independent particles, without local fields or spin–orbit coupling. The free electrons' damping isn't calculated, but taken as 0.1 eV. The transitions between bands are smeared by 0.1 eV, and their lifetimes, which would smooth peaks and dips, are left out.", "A reflectance is a flat surface's at normal incidence, and the colour is that of its mirror reflection in daylight. They and ε are means over polarisations. The film is free-standing and has that mean ε, and the sunlight is AM1.5G. The sphere is far smaller than the wavelength, and a value for a range is a mean over photon energy. The dip is the lowest clear local minimum from 390 to 750 nm, and its place is only rough.", "The lowest plasmon is taken as the first energy at which ε₁ rises through zero with an ε₂ under 2, or under 5 if that zero is sharp. The strongest peak of energy loss can lie far higher. Over 8 eV ε₁ often grazes zero, so the plasmon can be many eV wide, and another zero could have counted. Its energy hasn't been tested against measurement."], "structure": {"cell": {"a": 3.115, "b": 4.193, "c": 8.901}, "sites": [["Mo", "4i", 0, 0, 0.2462], ["Ru", "2b", 0, 0.5, 0.5], ["Al", "2d", 0.5, 0, 0.5]], "relaxed_in": "r²SCAN", "starting_structure": "a calculated one from the Alexandria database"}, "values": {"unscreened_plasma_energy_of_free_electrons_eV": 5.77, "least_unscreened_plasma_energy_over_polarisations_eV": 4.01, "polarisation_of_plasmon_and_onset": "along b", "lowest_plasmon_eV": 22.48, "interband_onset_eV": null, "reflectance_percent": {"450 nm": 60, "550 nm": 56, "633 nm": 53, "650 nm": 53}, "permittivity_at_633_nm": {"ε1": 14, "ε2": 26}, "dip_in_reflectance": {"wavelength_nm": 390, "reflectance_percent": 55}, "interband_ε2": {"0.5 eV": 23, "0.75 eV": 25, "1 eV": 22, "1.25 eV": 19, "1.5 eV": 23, "2 eV": 26, "3 eV": 25, "5 eV": 12}, "colour_CIELAB": {"L*": 79, "a*": -1, "b*": -3, "C*": 3}, "sunlight_absorbed_by_an_opaque_piece_percent": 42, "daylight_through_a_10_nm_film_percent": 14, "width_of_hyperbolic_range_eV": 0.0, "absorption_of_a_small_sphere_in_water_um2_per_um3": {"400 to 700 nm": 7.8, "700 to 1350 nm": 4.7}, "mean_interband_ε2_from_800_to_2500_nm": 22}, "ground_state": {"method": "r²SCAN", "program": "dft", "energy_above_hull_meV_per_atom": 65, "magnetic_order": "none"}, "notes_on_the_results": {"notes": ["The free electrons' plasma energy is 5.77 eV (6.3 along a, 6.6 along b and 4.0 along c). The plasmon is given for light polarised along b, where the crystal conducts best. That polarisation's ε₁ first rises through zero at 1.30 eV, but with an ε₂ of 17 that is too damped to count as a plasmon. The lowest zero that is sharp, or has little loss, is the plasmon at 22.48 eV.", "Up to 8 eV, the mean ε₂ of the transitions between bands has a local peak of 32 at 2.6 eV. For light polarised along b, the ε₂ of the transitions between bands is already over 1 at 0.3 eV, the lowest energy that is looked at, so no onset is given. A clear window, in which it stays under 1 just above the plasmon, is looked for only where the plasmon lies under 5 eV.", "At 633 nm, depending on the polarisation, it reflects 57% along a, 52% along b and 51% along c, a contrast of 7 points by the unrounded values.", "Between 0.5 and 5 eV, a small sphere of it in water absorbs with its most prominent peak at 1.28 eV, where its cross-section for each volume is 5.7 μm² per μm³ and ε is −1.0 + 17i for the polarisation that absorbs most. By 5 eV that cross-section has risen further, to 40. The sphere's plasmon needs ε₁ near −3.5 and a small ε₂.", "From 2.65 eV to 3.71 eV, ε₁ is negative for one polarisation and positive for another, and that is the widest of several such stretches. But to count as hyperbolic it has to be larger in size than ε₂ in both, and no such range is 0.05 eV wide. Within that stretch it comes nearest at 3.48 eV, where ε is −3.8 + 26i along a, 0.84 + 31i along b and 2.7 + 23i along c."]}, "run_times": {"this_property": ["r²SCAN single point with independent-particle optics (4 atoms, 1,125 k-points, 59 bands, k·p interpolation between the k-points): 46 s on 4 vCPUs (AMD EPYC)."]}}